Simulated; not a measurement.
{"defect": "a vacancy of O", "passivant": "F", "place": "2.4 Å into the bixbyite In₂O₃ from interface 1, bixbyite In₂O₃(001) under amorphous Al₂O₃", "stack": "amorphous Al₂O₃ on bixbyite In₂O₃(001)", "series": ["the passivants of one O vacancy (at O100, a vacancy of O) in a stack of amorphous Al₂O₃ on bixbyite In₂O₃(001), by the passivant", "F at the O vacancy of bixbyite In₂O₃ in a stack of amorphous Al₂O₃ on bixbyite In₂O₃(001), by its depth at interface 1, bixbyite In₂O₃(001) under amorphous Al₂O₃"], "model": "The clean cell has 230 atoms and is 10.2 × 10.2 Å in the plane. It repeats 15 Å of bixbyite In₂O₃ and 12 Å of amorphous Al₂O₃, with no vacuum. The periodic stack has 15 Å of bixbyite In₂O₃(001), at its own lattice, and 12 Å of amorphous Al₂O₃, with two abrupt interfaces and no hydrogen. The glass was melted and quenched between the crystal's faces, with springs to keep the crystal whole, on the learned potential NEP89, and then annealed on the learned potential PET-MAD, while a restraint kept the layers from polarising along the normal. This one was chosen from 8 that r²SCAN relaxed, by their energies, gaps, built-in fields and odd coordinations. r²SCAN aged it by keeping whichever of 140 local disturbances lowered it, and relaxed its atoms and its period. It is one model of many possible local structures. The disorder of so small a cell leaves a built-in field of about 0.5 V/nm in the film, in HSE06, which shifts its levels with depth.", "method": "Plane-wave PAW DFT in our DFT code, with waves that fade out about a cutoff of 510 eV and end at 561, the one k-point (¼, ¼, ¼) and 0.01 eV of Gaussian smearing. The meta-GGA r²SCAN and the screened hybrid HSE06 each relaxed all the atoms, at a fixed lattice. The learned potential PET-MAD, which knows no charge, relaxed 46 starts of the bare defect and 44 with the passivant, and proposed their forms. Rough neutral single points, and then the relaxed states' orbitals, suggested which charges could be stable with the Fermi level between about -0.3 and 2.9 eV on HSE06's scale below. No charge past ±4 was tried, nor past ±2 in a cell that differs from the clean one only by an O atom or an added H. r²SCAN relaxed the likeliest forms, and any that were built by rule, with the charge +2, +1, 0 or −1 when bare and +1 or 0 with the passivant. In each charge that the bare defect or the passivated one held, it also relaxed any new form among the lowest two that another learned potential found from those forms and 32 or more distortions. For the bare and the passivated defect that search had two rounds, whose starts and forms are counted together, repeats included. The second had more and other distortions, and handed up to twice as many forms to r²SCAN. HSE06 relaxed the lowest of them, and further starts. Each charge's lowest state was then solved again with a free spin and a search for lower electronic states. A charge counts only if it stays at the defect, and its periodic images are removed by this study's own solution of Komsa and Pasquarello's model for layered dielectrics. The single points are only of the charges that HSE06 holds. So small a cell can't show a shallow level. A layer's band edges are calculated apart, in the same functional on a k-mesh, and lined up by the potential at its inner atoms. They are the bulk material's, and lack a thin layer's confinement, though a monolayer's are those of the lone sheet. A crystal's have r²SCAN's shift from spin–orbit coupling, which nothing else has, and a glass's lie in the tails of its bands. No energy has vibrations or temperature.", "known_errors": "Against 10 measured activation energies of H₂'s reaction with dangling bonds and of the H's loss, with zero-point terms, HSE06 was 0.35 eV off on average (16% of their size). That missed our marks, but beat predicting no change between like cases. The others' mean misses were: HISS 0.36 eV (17%), r²SCAN 0.39 eV (18%). At the Si and Ge of a channel, its barriers counted from H₂ in the gas were on average 0.33 eV too low (21%), and its energies to free an H atom 0.48 eV too high (18%). Some of the measured barriers count from H₂ dissolved in the oxide, which could move that first error by 0.1 eV (6%) either way. Those are all in Si, SiGe, SiC or SiO₂, and no other material's, passivant's or step's energy was checked. r²SCAN's anharmonic X–H stretches were on average 2.6% from 12 measured ones, some of them on free surfaces. That failed our check, as it did no better between like cases than predicting no change. Against 10 measured levels of dangling bonds at Si and SiC under SiO₂, HSE06 was 0.58 eV off on average (28% of the gap). That failed our check, as it did no better between like cases than predicting no change. On Si its +1/0 levels were on average 0.31 eV too low (28%), and its 0/−1 levels 0.13 eV too high (12%). On SiC those of a C adatom over a second-layer C, which may not be the measured centre, were 2.01 eV too high (62%). Against 46 measured levels of main-group defects in bulk crystals, placed in the middle of such stacks' channels, HSE06 gave a value for 43, and was 0.13 eV off on average (7% of the gap). That missed our marks, but beat predicting no change between like cases. Against 24 measured levels of transition metals placed likewise, HSE06 was 0.18 eV off on average (13% of the gap). That passed our check. Against 9 measured levels in insulators, which are less surely assigned, HSE06 gave a value for 7, and was 0.54 eV off on average (8% of the insulator's calculated gap), mostly too low. That missed our marks, but beat predicting no change between like cases. Against 36 measured valence offsets at insulators, HSE06 was 0.73 eV off on average (36% of their size), mostly too low. That missed our marks, but beat predicting no change between like cases. HSE06's isotropic hyperfine couplings were a median of 22% from 9 measured ones. That missed our marks, but beat predicting no change between like cases. A 4×4 k-mesh moved r²SCAN's formation energies of seven defects by up to 0.03 eV (about 1%) in a stack on Si that is 12 Å wide, and a Si vacancy's by 0.18 eV (about 5%) in one of 11 Å. The search for forms had one round unless the method says two, and it can miss a lower one, above all in a glass. After one round, a harder search put some charge over 0.1 eV lower in r²SCAN in 18 of 70 random defects, by 0.55 eV on average (19% of those formation energies) and up to 1.3. After two, a third round did so in 8 of 50 others, by 0.47 eV on average (23% of those formation energies) and up to 1.0. A state with fewer than two unpaired electrons had our DFT code's light search for lower electronic states, and its standard one lowered none of 180 such states. In 139 defects, VASP's r²SCAN levels on the same structures differed by 0.02 eV on average (0.8% of the first layer's HSE06 gap). In 73 cases drawn at random, a wider search from another seed found a passivated form over 0.1 eV lower in r²SCAN for 21, by up to 3.44 eV (74% of its binding energy). In 69 cases, VASP's r²SCAN binding energy on the same structures differed by 0.03 eV on average (0.5%).", "notes": ["The lone interstitial: In HSE06's charge −1 it brings the new bonds In24–F231, In27–F231, In32–F231, Al127–O194, Al133–O230 and Al139–O204. Charge +1 is lower in part of the gap, with holes in a new bond between two of the stack's anions beside the F.", "Bare: At a level outside the gap of bixbyite In₂O₃, one of the two charges would in time give its carrier to those bands. It stays at the defect here, since this thin cell's gap is wider or its own atoms hold it.", "With the passivant: Other charges were tried only in r²SCAN, which gave none that HSE06 took up. This cell can't show a shallow level."], "conventions": "Edges, levels and orbitals count from each functional's own valence edge of bixbyite In₂O₃, where that layer comes nearest to the bare defect, though a lone interstitial inside that layer counts from the edge at its own place. A built-in field makes that edge vary with depth, which moves any energy that changes the charge. A binding energy is what it takes to remove the passivant, and a reaction energy is negative where passivation gives energy off. An energy at an edge or at mid-gap has the Fermi level there in bixbyite In₂O₃, and each defect in its lowest held charge. Atoms keep their numbers in the clean stack, added ones follow those, and z runs across the layers. Each near atom is at its periodic image nearest the defect, so a bond may cross the cell's edge. An IAO charge is an atom's charge in our DFT code's intrinsic atomic orbitals.", "band_edges_eV": {"HSE06": {"bixbyite In₂O₃": {"valence": 0.0, "conduction": 2.6}, "amorphous Al₂O₃": {"valence": -0.15, "conduction": 5.29}}, "HISS": {"bixbyite In₂O₃": {"valence": 0.0, "conduction": 3.55}, "amorphous Al₂O₃": {"valence": -0.23, "conduction": 6.28}}, "TASK": {"bixbyite In₂O₃": {"valence": 0.0, "conduction": 2.67}, "amorphous Al₂O₃": {"valence": -0.11, "conduction": 6.01}}, "r²SCAN": {"bixbyite In₂O₃": {"valence": 0.0, "conduction": 1.67}, "amorphous Al₂O₃": {"valence": -0.03, "conduction": 4.34}}, "G₀W₀ from HSE06, in the bulk crystal, on HSE06's scale, with no like correction to the defect's levels": {"known_error": "G₀W₀'s edges aren't shown to be better than the hybrids'. It has no vertex terms or vibrations, its gap of Si is 1.41 eV, or 26% over the 1.12 measured at room temperature, and a start from r²SCAN made seven crystals' gaps 6 to 15% narrower.", "bixbyite In₂O₃": {"valence": -0.86, "conduction": 2.54}}}, "binding_energy_eV": {"against a free F atom": {"with both in charge +1": {"HSE06": 5.78, "HISS": 6.12, "r²SCAN": 6.08}, "at the valence edge": {"HSE06": 2.92, "HISS": 2.58, "r²SCAN": 4.02}, "at mid-gap": {"HSE06": 4.22, "HISS": 4.36, "r²SCAN": 4.86}, "at the conduction edge": {"HSE06": 5.52, "HISS": 5.93, "r²SCAN": 5.69}}, "against interstitial F, as found at one place 7.2 Å into the bixbyite In₂O₃": {"at the valence edge, with that as the fluoride ion": {"HSE06": 3.1, "r²SCAN": 3.04}, "at mid-gap, with that as the fluoride ion": {"HSE06": 3.1, "r²SCAN": 3.04}, "at the conduction edge, with that as the fluoride ion": {"HSE06": 3.1, "r²SCAN": 3.04}, "at the valence edge, with that in its lowest charge, which in HSE06 is +1": {"HSE06": 0.23, "r²SCAN": 1.92}, "at mid-gap, with that in its lowest charge, which in HSE06 is +1": {"HSE06": 2.83, "r²SCAN": 3.04}}}, "reaction_energy_at_mid-gap_eV": {"exchanging atoms with F₂ molecules": {"HSE06": -3.44, "HISS": -3.71, "r²SCAN": -4.0}, "from HF, giving off 1/2 H₂": {"HSE06": -0.54, "HISS": -0.67, "r²SCAN": -1.19}}, "effect on the gap of bixbyite In₂O₃": {"bare, it has the charge +2 across the gap, as a fixed charge or an ionised donor; with the passivant, it has the charge +1 across the gap, as a fixed charge or an ionised donor": ["HSE06", "r²SCAN"], "bare, it has a deep level in the gap; with the passivant, it has the charge +1 across the gap, as a fixed charge or an ionised donor": ["HISS"]}, "lowest_held_charges_as_the_Fermi_level_rises_through_that_gap": {"bare": {"HSE06": ["+2"], "HISS": ["+2", "0"], "TASK": ["+2", "0"], "r²SCAN": ["+2"]}, "passivated": {"HSE06": ["+1"], "HISS": ["+1"], "r²SCAN": ["+1"]}}, "charge_transition_levels_eV": {"bare": {"+2/+1, which are never the lowest together in HSE06": {"HSE06": 2.86, "HISS": 3.53, "TASK": 2.44, "r²SCAN": 2.06}, "+2/0": {"HSE06": 2.77, "HISS": 3.45, "TASK": 2.07, "r²SCAN": 1.97}, "+1/0, which are never the lowest together in HSE06": {"HSE06": 2.68, "HISS": 3.36, "TASK": 1.7, "r²SCAN": 1.87}}, "passivated": "No deep level was found."}, "agreement_of_the_functionals": {"spread_of_the_binding_energy_at_mid-gap": "0.64 eV, or 15% of HSE06's binding energy", "all_give_the_reaction_with_the_elements_one_sign": true, "all_give_one_effect_on_the_gap": false}, "bare_at_mid-gap_in_HSE06": [{"charge": "+2", "net_spin_moment_mu_B": 0, "atoms": [{"atom": "In48", "bonds_angstrom": {"O206": 2.062, "O97": 2.09, "O172": 2.12, "O114": 2.183, "O193": 2.185}, "iao_charge": 1.26, "iao_charge_in_the_clean_stack": 1.26}, {"atom": "In39", "bonds_angstrom": {"O70": 2.075, "O66": 2.109, "O102": 2.129, "O83": 2.14, "O87": 2.171}, "iao_charge": 1.22, "iao_charge_in_the_clean_stack": 1.23}, {"atom": "In40", "bonds_angstrom": {"O81": 2.09, "O72": 2.102, "O101": 2.126, "O85": 2.131, "O66": 2.184}, "iao_charge": 1.22, "iao_charge_in_the_clean_stack": 1.22}, {"atom": "In46", "bonds_angstrom": {"O205": 2.034, "O206": 2.051, "O87": 2.138, "O101": 2.187, "O117": 2.199}, "iao_charge": 1.25, "iao_charge_in_the_clean_stack": 1.25}, {"atom": "O117", "bonds_angstrom": {"Al156": 1.767, "In46": 2.199, "In42": 2.221}, "bond_angles_degrees": [96.6, 110.2, 152.6], "iao_charge": -0.87, "iao_charge_in_the_clean_stack": -0.89}, {"atom": "Al121", "bonds_angstrom": {"O194": 1.743, "O119": 1.765, "O180": 1.775, "O188": 1.827}, "bond_angles_degrees": [89.5, 98.5, 101.3, 102.3, 127.5, 142.6], "iao_charge": 1.33, "iao_charge_in_the_clean_stack": 1.29}, {"atom": "Al156", "bonds_angstrom": {"O117": 1.767, "O171": 1.78, "O199": 1.781, "O180": 1.784}, "bond_angles_degrees": [91.1, 102.9, 103.2, 105.9, 110.1, 141.0], "iao_charge": 1.34, "iao_charge_in_the_clean_stack": 1.31}, {"atom": "O206", "bonds_angstrom": {"Al143": 1.851, "In46": 2.051, "In48": 2.062}, "bond_angles_degrees": [104.0, 125.9, 129.9], "iao_charge": -0.84, "iao_charge_in_the_clean_stack": -0.82}], "distances_across_the_defect_angstrom": {"In48–In46": 3.66, "In39–In46": 3.67, "In39–In40": 3.69, "In40–In46": 3.76, "In48–In40": 4.22, "In48–In39": 4.3}, "new_bonds_angstrom": {"In46–O117": 2.2}, "broken_bonds_angstrom": {"O117–Al121": 2.69, "Al156–O206": 3.23}, "largest_move_of_a_host_atom_angstrom": {"within 5 Å": 0.83, "beyond": 0.34}, "included_correction_for_periodic_images_eV": 0.14}], "passivated_in_HSE06": [{"charge": "+1", "net_spin_moment_mu_B": 0, "atoms": [{"atom": "F231", "bonds_angstrom": {"In48": 2.228, "In39": 2.244, "In40": 2.357}, "bond_angles_degrees": [100.2, 125.5, 132.6], "iao_charge": -0.5}, {"atom": "Al156", "bonds_angstrom": {"O117": 1.776, "O171": 1.779, "O199": 1.781, "O180": 1.79}, "bond_angles_degrees": [90.2, 91.5, 105.2, 105.2, 107.6, 152.8], "iao_charge": 1.34, "iao_charge_in_the_clean_stack": 1.31}, {"atom": "O206", "bonds_angstrom": {"Al143": 1.843, "In46": 2.044, "In48": 2.134}, "bond_angles_degrees": [103.0, 114.6, 127.5], "iao_charge": -0.84, "iao_charge_in_the_clean_stack": -0.82}], "new_bonds_angstrom": {"In39–F231": 2.24, "In40–F231": 2.36, "In48–F231": 2.23}, "broken_bonds_angstrom": {"Al156–O206": 2.87}, "largest_move_of_a_host_atom_angstrom": {"within 5 Å": 0.45, "beyond": 0.16}, "included_correction_for_periodic_images_eV": 0.04, "near_atoms_angstrom": {"F231": [0.0, 0.0, 0.0], "In48": [0.76, 1.04, 1.82], "In39": [0.89, -1.57, -1.33], "In40": [-1.79, 0.73, -1.35], "In46": [-1.49, -1.62, 1.32], "O66": [-0.5, -0.56, -2.61], "O206": [-0.85, -0.14, 2.58], "O97": [1.77, 2.17, 0.31], "O101": [-2.79, -0.53, 0.05], "O87": [-0.56, -2.8, -0.15], "O81": [-0.56, 2.21, -2.18], "O83": [2.27, -0.18, -2.22], "O102": [2.2, -2.42, 0.12], "O172": [2.34, -0.23, 2.41], "O85": [-2.8, 2.23, -0.18], "O114": [-0.76, 2.41, 2.56], "In32": [0.88, 1.01, -3.44], "Al143": [-1.88, 1.09, 3.49], "O117": [0.39, -3.01, 2.79], "Al156": [-0.07, -2.28, 4.34], "O199": [-0.32, -0.89, 5.42], "O171": [-1.71, -2.89, 4.67], "O180": [1.09, -3.34, 5.19]}}], "charges_tried_and_not_held_with_the_passivant": {"r²SCAN": {"0": "an electron lay in the stack's own empty states, wholly or in part"}}, "run_times": ["r²SCAN relaxation in our DFT code, 56 runs (229 to 231 atoms): 57 to 687 s each on 16 vCPUs (AMD EPYC, Intel Xeon, Intel Xeon 6975P-C).", "search of the defect's forms with the learned potential PET-MAD, 6 runs (229 to 231 atoms): 139 to 544 s each on 16 vCPUs (AMD EPYC, Intel Xeon).", "r²SCAN single point with a search for lower states in our DFT code, 8 runs (229 to 231 atoms): 100 to 283 s each on 16 vCPUs (AMD EPYC, Intel Xeon).", "r²SCAN rough single points on the proposed forms in our DFT code, 10 runs (229 to 231 atoms): 21 to 239 s each on 16 vCPUs (AMD EPYC, Intel Xeon).", "relaxations with a learned potential, and not DFT, 14 runs (229 to 231 atoms): 8 to 15 s each on one shared H100.", "HSE06 relaxation in our DFT code, 7 runs (229 to 230 atoms): 186 to 1,480 s each on 16 vCPUs (AMD EPYC, Intel Xeon 6975P-C, Intel Xeon Platinum 8488C).", "HSE06 single point with a search for lower states in our DFT code, 5 runs (229 to 230 atoms): 371 to 1,873 s each on 32 vCPUs (AMD EPYC, AMD EPYC 9755, Intel Xeon).", "HISS single point with a search for lower states in our DFT code, 5 runs (229 to 230 atoms): 462 to 1,334 s each on 32 vCPUs (AMD EPYC, AMD EPYC 9755, Intel Xeon).", "TASK single point with a search for lower states in our DFT code, 4 runs (229 to 230 atoms): 94 to 380 s each on 16 vCPUs (AMD EPYC, Intel Xeon).", "HSE06 relaxation in our DFT code, 4 runs (231 atoms): 14 to 24 s each on one H200.", "HSE06 single point with a search for lower states in our DFT code, 3 runs (231 atoms): 27 to 40 s each on one H200."]}